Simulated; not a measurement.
{"formula": "MgCd2Se2S", "space_group": "Cmc2_1", "property": "point defect", "of": {"defect": "Se vacancy"}, "method": {"name": "DD-RSH-CAM supercell at one k-point, with the atoms held where r²SCAN+rVV10 left them after a search in PBEsol, and corrected for its size", "program": "VASP 6.6.1, with our DFT code for the band gap and the permittivities, and pydefect 0.10.1 for the correction", "known_error": "Seven anion vacancies' levels were 0.2 eV from measured ones on average."}, "notes": ["Charges from +2 to −2 were calculated, in a supercell of 48 atoms whose images lie 10.0 Å apart. There, at one mean-value k-point, away from Γ, VASP relaxed 14 defect structures with PBEsol, and then, with r²SCAN+rVV10, the best at each charge that the defect held. A relaxation stops, often at its first step in the second functional, once it is predicted to gain under 4 meV more in the first or 8 meV in the second, and that gain is counted. One that runs out of steps may have up to 50 meV left. The size correction (after Kumagai and Oba) uses a static permittivity of 8.1 to 8.7 by axis.", "The remaining notes are on the crystal's structure and ground state.", "The gap in r²SCAN+rVV10 is typically 20 to 30% too narrow, by our tests."], "structure": {"cell": {"a": 12.679, "b": 7.286, "c": 6.844}, "sites": [["Mg", "4a", 0, 0.153, 0], ["Cd", "8b", 0.1608, 0.3266, 0.4818], ["Se", "8b", 0.1607, 0.327, 0.869], ["S", "4a", 0, 0.1538, 0.3571]], "relaxed_in": "r²SCAN+rVV10", "starting_structure": "a calculated one from the Alexandria database"}, "values": {"host_band_gap_eV": 3.13, "stable_charges": [2, 0], "transition_levels": [{"charges": "+2/0", "above_valence_band_eV": 1.87, "below_conduction_band_eV": 1.27}]}, "ground_state": {"method": "r²SCAN+rVV10", "program": "our DFT code", "energy_above_hull_meV_per_atom": 42, "magnetic_order": "none"}, "notes_on_the_results": {"notes": ["VASP then ran DD-RSH-CAM on six of the defect's structures and on the perfect cell, with the atoms held. Those are the states that were stable in r²SCAN or might become so, and the hybrid hasn't tested any other charge. The valence-band top is the perfect cell's highest level, moved by r²SCAN's step from its k-point to the true top, and the gap of 3.1 eV is DD-RSH-CAM's by our DFT code. DD-RSH-CAM's share of exact exchange falls from 100% at short range to 19% at long range, which is the inverse of the crystal's electronic permittivity, and is half way between at 0.4 Å.", "As the Fermi level rises through the gap, the defect's charge goes from +2 to 0. (+2/0) lies 1.87 eV above the valence-band top and 1.27 eV below the conduction-band bottom. It takes more than one electron at once (negative U), and there the charge +1 lies 0.44 eV higher. No negative state was found to be stable in the gap (though the crossing (0/−1) lies only 0.33 eV inside the conduction band).", "Counting from the valence-band top, the study from r²SCAN+rVV10's energies, in HSE06's gap of 2.5 eV, has (+2/0) at 1.19 eV. That puts (+2/0) 1.28 eV below HSE06's conduction-band bottom.", "At a charge of +2, its nearest Mg (at first 2.56 Å away) moves about 0.6 Å outwards, and its 3 nearest Cd (at first 2.64 Å away) move about 0.65 Å outwards. At a charge of 0, its nearest Mg (at first 2.56 Å away) moves about 0.5 Å outwards, and its 3 nearest Cd (at first 2.64 Å away) move about 0.6 Å inwards."]}, "run_times": {"this_property": ["Our DFT code, r²SCAN DFPT permittivity and Born charges with their ground state (12 atoms, 60 k-points, 5×5×5 k-mesh for the density and further k-points of its own for the field's response): 70 s on 16 vCPUs (AMD EPYC).", "Our DFT code, RPA@r²SCAN dielectric matrix at one q-point with its ground state (12 atoms, 4 k-points, 1,319 empty bands, 150 eV screening cutoff): 55 s on 16 vCPUs (AMD EPYC).", "Our DFT code, DD-RSH-CAM single point (12 atoms, 36 k-points): 1.8 min on 16 vCPUs (AMD EPYC).", "Our DFT code, DD-RSH-CAM's screened stand-in single point with band energies (12 atoms, 36 k-points, bands at 1 k-point): 1.8 min on 16 vCPUs (AMD EPYC).", "Our DFT code, r²SCAN single point, 2 runs (12 atoms): 14 s (36 k-points) and 30 s (120 k-points) on 4 vCPUs (AMD EPYC).", "Our DFT code, r²SCAN single point with band energies, 2 runs (12 atoms, 36 k-points): 13 s (bands at 4 k-points) and 38 s (bands at 55 k-points) on 4 vCPUs (AMD EPYC).", "Our DFT code, HSE06 single point with band energies (12 atoms, 36 k-points, bands at 1 k-point): 86 s on 16 vCPUs (AMD EPYC).", "Our DFT code, r²SCAN single point with band energies (12 atoms, 64 k-points, bands at 4 k-points): 12 s on 4 vCPUs (AMD EPYC 9R45).", "Our DFT code, r²SCAN DFPT Γ-point phonons, permittivity and Born charges with their ground state (12 atoms, 60 k-points, 5×5×5 k-mesh for the density and further k-points of its own for the field's response): 7.2 min on 4 vCPUs (Intel Xeon 6975P-C).", "pydefect, finite-size charge corrections, 25 runs: 2 to 5 s each on 4 vCPUs (AMD EPYC), summing to 72 s.", "Its runs, timed or not, include those on the perfect crystal, and the semilocal search for the defect's structures."]}}